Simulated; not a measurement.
{"material": "amorphous Ta₀.₉Sc₀.₁O₂.₄ on Ga₂AsP", "family": "amorphous insulators on silicon, germanium and other cubic channels", "design": {"channel": "Ga2AsP", "host": "Ta", "guest": "Sc", "share": 0.1, "nitrogen": 0}, "what": "one periodic stack of amorphous Ta₀.₉Sc₀.₁O₂.₄ and Ga₂AsP(001), with two interfaces", "formula": "Ga48Sc4Ta32As20O98P20", "method": "A stack is periodic, with two abrupt interfaces on Ga₂AsP(001), and has no native oxide, interlayer, hydrogen or fixed charge. Both of the channel's faces end in Ga. The insulator has just enough extra anions to take the electrons of the faces' cut bonds. The channel is an unstrained, ordered cell of eight atoms, and not a random alloy. The insulator was melted and quenched between the faces by the learned potential PET-MAD, with every mass set to 25 u, under restraints that keep the channel whole, its back bonds free of anions, the anions apart and the film unpolarised. Then r²SCAN relaxed it for up to about eight steps at one k-point, with the channel's inner planes held, and lined up the two sides by the potentials at their atoms. The insulator's edges are medians over 6 cells of the glass alone, which PET-MAD quenched and r²SCAN relaxed. They are from PBE0 with 1/ε∞ of exact exchange, in one snapshot of PET-MAD's zero-point and 300 K vibrations. The channel's edges are HSE06's at r²SCAN's lattice, with the valence edge raised as spin–orbit coupling raises r²SCAN's. The code is our DFT code, but for the channel's lattice and spin–orbit shift and the glass's ε∞, which are VASP's.", "check_against_measurements": {"summary": "This method failed its check, against internal photoemission from one group on 12 channels and photoemission from seven groups on silicon. Between channels, a change in the insulator's conduction edge over the channel's valence edge was 0.68 eV off (root mean square), where 0.5 was allowed and predicting no change gives 0.70. A change of insulator was 0.69 eV off for electrons, against 0.64, and 0.87 for holes, against 0.92. Without silica, both were about twice as far off as predicting no change. Against internal photoemission, the conduction edges of insulators other than silica lay 0.5 eV too low on silicon, on average, and 0.5 eV too high on germanium. Barriers for holes were 0.7 eV too high on average, and Al₂O₃'s and HfO₂'s on silicon 0.9 to 2.3 eV too high. Nine of the alloy channels weren't compared, SiGe among them. The channel's gap, which the barrier for electrons subtracts, is unchecked, as are the density, the permittivity and the bonds.", "properties": {}}, "caveats": ["The potential feels no long-range field, and it sets where the ions near the interface end up, and so the interface's dipole. Melting eight pairs again in r²SCAN moved their mean barriers by up to 0.7 eV, and the standard errors leave that out.", "A stack has a gap if r²SCAN gives it over 0.3 eV at its one k-point. The others are averaged in, and the mean is unsound if they are the majority.", "By our own rule, a cell is partly crystallised if its cations' strongest Bragg peak is over half a perfect crystal's. Glassy ones have 0.15 to 0.4 of it, and some lie between.", "The hybrid's gaps of these glasses can miss those of real films by about 2 eV either way. Silica's is 9.9 eV against a measured 8.9 (Afanas'ev and Stesmans, 2000)."], "this_stack": {"electron_barrier_ev": 0.918, "hole_barrier_ev": 2.841, "r2scan_gap_at_one_k_point_ev": 1.976}, "mean_of_all_stacks": {"electron_barrier_ev": 0.816, "hole_barrier_ev": 2.943, "percent_with_a_gap": 100.0}, "partly_crystallised": false, "strongest_bragg_peak_of_the_cations": 0.251, "mean_atom_of_the_channel_faces": {"bonds_to_insulator_anions": 2.188, "bonds_to_insulator_cations": 0.0, "bonds_along_the_face": 0.0, "share_with_under_four_bonds": 0.0}, "largest_force_left_ev_angstrom": 0.12, "quench_ps": 13.8, "structure_from_learned_potential": {"lattice_angstrom": [[11.115, 0.0, 0.0], [0.0, 11.115, 0.0], [0.0, 0.0, 32.468]], "sites_fractional": [["Ga", 0.0399, 0.0077, 0.4285], ["Ga", 0.2247, 0.242, 0.4258], ["Ga", 0.0006, 0.4821, 0.4227], ["Ga", 0.2778, 0.7631, 0.4297], ["Ga", 0.4898, 0.9731, 0.4336], ["Ga", 0.7782, 0.2661, 0.4273], ["Ga", 0.5209, 0.5103, 0.4223], ["Ga", 0.7345, 0.7381, 0.4236], ["P", 0.1239, 0.3676, 0.3793], ["As", 0.3843, 0.1273, 0.3915], ["P", 0.1402, 0.8717, 0.3859], ["As", 0.3792, 0.6263, 0.3824], ["P", 0.6334, 0.3697, 0.3853], ["As", 0.8813, 0.113, 0.3881], ["P", 0.6204, 0.8752, 0.3855], ["As", 0.8846, 0.6306, 0.3852], ["Ga", 0.999, 0.242, 0.3411], ["Ga", 0.2546, 0.0045, 0.3439], ["Ga", 0.0106, 0.7547, 0.3426], ["Ga", 0.2458, 0.5002, 0.3412], ["Ga", 0.5065, 0.2495, 0.3437], ["Ga", 0.7458, 0.0004, 0.3433], ["Ga", 0.505, 0.7514, 0.3405], ["Ga", 0.7502, 0.5031, 0.343], ["P", 0.125, 0.125, 0.2996], ["As", 0.375, 0.375, 0.2996], ["P", 0.125, 0.625, 0.2996], ["As", 0.375, 0.875, 0.2996], ["P", 0.625, 0.125, 0.2996], ["As", 0.875, 0.375, 0.2996], ["P", 0.625, 0.625, 0.2996], ["As", 0.875, 0.875, 0.2996], ["Ga", 0.0044, 0.0, 0.2568], ["Ga", 0.2456, 0.25, 0.2568], ["Ga", 0.0044, 0.5, 0.2568], ["Ga", 0.2456, 0.75, 0.2568], ["Ga", 0.5044, 0.0, 0.2568], ["Ga", 0.7456, 0.25, 0.2568], ["Ga", 0.5044, 0.5, 0.2568], ["Ga", 0.7456, 0.75, 0.2568], ["P", 0.125, 0.375, 0.214], ["As", 0.375, 0.125, 0.214], ["P", 0.125, 0.875, 0.214], ["As", 0.375, 0.625, 0.214], ["P", 0.625, 0.375, 0.214], ["As", 0.875, 0.125, 0.214], ["P", 0.625, 0.875, 0.214], ["As", 0.875, 0.625, 0.214], ["Ga", 0.0044, 0.25, 0.1712], ["Ga", 0.2456, 0.0, 0.1712], ["Ga", 0.0044, 0.75, 0.1712], ["Ga", 0.2456, 0.5, 0.1712], ["Ga", 0.5044, 0.25, 0.1712], ["Ga", 0.7456, 0.0, 0.1712], ["Ga", 0.5044, 0.75, 0.1712], ["Ga", 0.7456, 0.5, 0.1712], ["P", 0.125, 0.125, 0.1284], ["As", 0.375, 0.375, 0.1284], ["P", 0.125, 0.625, 0.1284], ["As", 0.375, 0.875, 0.1284], ["P", 0.625, 0.125, 0.1284], ["As", 0.875, 0.375, 0.1284], ["P", 0.625, 0.625, 0.1284], ["As", 0.875, 0.875, 0.1284], ["Ga", 0.0004, 0.0035, 0.0864], ["Ga", 0.2568, 0.2425, 0.0847], ["Ga", 0.0043, 0.497, 0.0839], ["Ga", 0.2479, 0.75, 0.0849], ["Ga", 0.4982, 0.0062, 0.0833], ["Ga", 0.7404, 0.2606, 0.0856], ["Ga", 0.4964, 0.5058, 0.0826], ["Ga", 0.7417, 0.7511, 0.0837], ["P", 0.14, 0.3719, 0.043], ["As", 0.3908, 0.1394, 0.0376], ["P", 0.1194, 0.8735, 0.0451], ["As", 0.3834, 0.6458, 0.0362], ["P", 0.6216, 0.3835, 0.0395], ["As", 0.8812, 0.1441, 0.0458], ["P", 0.622, 0.8828, 0.0389], ["As", 0.8631, 0.6173, 0.0419], ["Ga", 0.0271, 0.2455, 0.9987], ["Ga", 0.2439, 0.009, 0.0085], ["Ga", 0.0063, 0.7379, 0.0049], ["Ga", 0.24, 0.5183, 0.0021], ["Ga", 0.5906, 0.2557, 0.9813], ["Ga", 0.7572, 0.0119, 0.0055], ["Ga", 0.5156, 0.774, 0.9841], ["Ga", 0.7153, 0.5235, 0.9894], ["O", 0.3051, 0.0681, 0.9094], ["O", 0.7564, 0.1997, 0.891], ["O", 0.4306, 0.8169, 0.7414], ["O", 0.9174, 0.4152, 0.8924], ["O", 0.8104, 0.4652, 0.7365], ["O", 0.8362, 0.7315, 0.6309], ["O", 0.2758, 0.9115, 0.8537], ["Ta", 0.6925, 0.6027, 0.5054], ["Ta", 0.6924, 0.0401, 0.9046], ["O", 0.5592, 0.7415, 0.5088], ["Ta", 0.8407, 0.309, 0.9247], ["O", 0.8088, 0.5614, 0.9372], ["Sc", 0.9922, 0.7188, 0.6623], ["O", 0.1005, 0.8374, 0.703], ["O", 0.8233, 0.3816, 0.57], ["O", 0.2301, 0.2573, 0.566], ["Ta", 0.9344, 0.3642, 0.6131], ["O", 0.7551, 0.2427, 0.4831], ["O", 0.7145, 0.8883, 0.9369], ["O", 0.3506, 0.4459, 0.6996], ["Ta", 0.4449, 0.2115, 0.7863], ["Ta", 0.2891, 0.8294, 0.6224], ["Ta", 0.2631, 0.4977, 0.4858], ["Ta", 0.9889, 0.4432, 0.7165], ["O", 0.1406, 0.7621, 0.6271], ["O", 0.8774, 0.7187, 0.7132], ["O", 0.6821, 0.114, 0.9668], ["O", 0.0151, 0.9108, 0.4729], ["O", 0.2242, 0.5387, 0.8336], ["O", 0.5671, 0.3373, 0.7617], ["O", 0.3497, 0.691, 0.6689], ["O", 0.9905, 0.5518, 0.7669], ["O", 0.6459, 0.6795, 0.887], ["O", 0.2413, 0.323, 0.4761], ["Ta", 0.2685, 0.7813, 0.7192], ["O", 0.749, 0.2079, 0.7241], ["Sc", 0.3911, 0.7846, 0.5144], ["O", 0.1204, 0.9009, 0.9241], ["Ta", 0.5424, 0.6994, 0.7694], ["O", 0.6446, 0.8735, 0.7401], ["O", 0.7654, 0.7846, 0.4785], ["O", 0.8868, 0.3835, 0.4447], ["O", 0.9034, 0.9473, 0.9804], ["O", 0.9011, 0.0078, 0.8953], ["O", 0.6488, 0.8731, 0.5717], ["Ta", 0.0326, 0.9981, 0.7115], ["Ta", 0.199, 0.981, 0.8084], ["O", 0.4768, 0.2288, 0.8432], ["Ta", 0.2418, 0.4043, 0.5962], ["O", 0.9088, 0.7932, 0.797], ["O", 0.4967, 0.7648, 0.825], ["O", 0.7059, 0.3678, 0.9562], ["O", 0.8731, 0.3961, 0.6653], ["Ta", 0.6803, 0.3601, 0.7221], ["O", 0.9924, 0.3183, 0.517], ["Sc", 0.1304, 0.216, 0.5134], ["O", 0.0797, 0.455, 0.6046], ["O", 0.4408, 0.5406, 0.8766], ["O", 0.2901, 0.3326, 0.8862], ["O", 0.3142, 0.1032, 0.8016], ["O", 0.5793, 0.6135, 0.628], ["O", 0.9527, 0.1867, 0.9444], ["O", 0.9919, 0.815, 0.5565], ["O", 0.5763, 0.1025, 0.7743], ["Ta", 0.8795, 0.9195, 0.8379], ["O", 0.2579, 0.4891, 0.5432], ["Ta", 0.0034, 0.0137, 0.9422], ["O", 0.8612, 0.7791, 0.8753], ["O", 0.0849, 0.0676, 0.5475], ["O", 0.2816, 0.6796, 0.4815], ["Ta", 0.2907, 0.8848, 0.9149], ["O", 0.4722, 0.2648, 0.9425], ["Ta", 0.9784, 0.9461, 0.5277], ["O", 0.6535, 0.4457, 0.5115], ["O", 0.3521, 0.9109, 0.6767], ["Ta", 0.4698, 0.5478, 0.6682], ["Ta", 0.8636, 0.6616, 0.7648], ["Ta", 0.481, 0.7039, 0.8783], ["O", 0.9437, 0.7237, 0.9501], ["O", 0.1596, 0.4161, 0.747], ["O", 0.2266, 0.8607, 0.7705], ["O", 0.2403, 0.2848, 0.6439], ["O", 0.8177, 0.0151, 0.7905], ["O", 0.2564, 0.9826, 0.6043], ["Ta", 0.2776, 0.5042, 0.7824], ["Ta", 0.6769, 0.8914, 0.5147], ["O", 0.0417, 0.977, 0.8328], ["O", 0.1216, 0.1, 0.9801], ["O", 0.5341, 0.0696, 0.8977], ["O", 0.0466, 0.5576, 0.6819], ["O", 0.1242, 0.1329, 0.453], ["O", 0.3436, 0.2049, 0.729], ["Ta", 0.5254, 0.9057, 0.6952], ["O", 0.3021, 0.7139, 0.8965], ["O", 0.5891, 0.054, 0.6945], ["O", 0.6427, 0.6691, 0.9709], ["O", 0.1018, 0.0595, 0.7578], ["O", 0.096, 0.067, 0.666], ["O", 0.6405, 0.6095, 0.4441], ["O", 0.5482, 0.6309, 0.7135], ["O", 0.575, 0.9876, 0.4835], ["O", 0.4744, 0.8184, 0.9261], ["Ta", 0.7166, 0.0421, 0.7451], ["O", 0.8524, 0.5481, 0.4978], ["O", 0.7196, 0.6519, 0.5603], ["O", 0.3472, 0.3568, 0.791], ["O", 0.9594, 0.395, 0.9702], ["O", 0.3152, 0.901, 0.9725], ["O", 0.1215, 0.5309, 0.4565], ["O", 0.8125, 0.9921, 0.5236], ["Ta", 0.6845, 0.7374, 0.6098], ["O", 0.6984, 0.646, 0.7827], ["Ta", 0.8338, 0.3734, 0.5086], ["Ta", 0.9867, 0.5435, 0.9406], ["Ta", 0.4035, 0.1986, 0.8963], ["O", 0.3629, 0.776, 0.5741], ["O", 0.3709, 0.8793, 0.457], ["O", 0.0643, 0.2989, 0.6978], ["Ta", 0.7729, 0.7331, 0.9222], ["O", 0.0983, 0.5997, 0.9846], ["O", 0.2397, 0.6362, 0.7417], ["O", 0.4178, 0.4793, 0.4646], ["O", 0.5861, 0.4118, 0.6774], ["O", 0.4366, 0.5773, 0.7818], ["O", 0.8646, 0.0009, 0.7097], ["O", 0.2982, 0.49, 0.9502], ["O", 0.1068, 0.5471, 0.9016], ["Sc", 0.1543, 0.1278, 0.6103], ["Ta", 0.2452, 0.3144, 0.704], ["O", 0.7132, 0.9568, 0.8551], ["Ta", 0.2757, 0.5012, 0.8938], ["O", 0.594, 0.8392, 0.6496], ["O", 0.9876, 0.2126, 0.6089], ["O", 0.3729, 0.4811, 0.6198]]}, "structure_after_r2scan": {"lattice_angstrom": [[11.115, 0.0, 0.0], [0.0, 11.115, 0.0], [0.0, 0.0, 32.468]], "sites_fractional": [["Ga", 0.0346, 0.003, 0.429], ["Ga", 0.2191, 0.2386, 0.4266], ["Ga", 0.9946, 0.4793, 0.424], ["Ga", 0.2719, 0.7597, 0.4305], ["Ga", 0.4819, 0.9708, 0.4346], ["Ga", 0.7728, 0.2651, 0.4283], ["Ga", 0.515, 0.507, 0.4239], ["Ga", 0.7299, 0.7356, 0.425], ["P", 0.1199, 0.3664, 0.3802], ["As", 0.3801, 0.1263, 0.3922], ["P", 0.137, 0.8697, 0.386], ["As", 0.3762, 0.6246, 0.3833], ["P", 0.63, 0.369, 0.3861], ["As", 0.8779, 0.1125, 0.389], ["P", 0.6168, 0.8738, 0.3867], ["As", 0.8807, 0.6291, 0.3864], ["Ga", 0.9971, 0.2401, 0.3413], ["Ga", 0.2523, 0.0029, 0.344], ["Ga", 0.008, 0.7521, 0.3427], ["Ga", 0.2436, 0.4983, 0.3416], ["Ga", 0.5047, 0.2478, 0.3437], ["Ga", 0.7438, 0.9987, 0.3436], ["Ga", 0.5033, 0.7495, 0.341], ["Ga", 0.7478, 0.5019, 0.3433], ["P", 0.125, 0.125, 0.2996], ["As", 0.375, 0.375, 0.2996], ["P", 0.125, 0.625, 0.2996], ["As", 0.375, 0.875, 0.2996], ["P", 0.625, 0.125, 0.2996], ["As", 0.875, 0.375, 0.2996], ["P", 0.625, 0.625, 0.2996], ["As", 0.875, 0.875, 0.2996], ["Ga", 0.0044, 0.0, 0.2568], ["Ga", 0.2456, 0.25, 0.2568], ["Ga", 0.0044, 0.5, 0.2568], ["Ga", 0.2456, 0.75, 0.2568], ["Ga", 0.5044, 0.0, 0.2568], ["Ga", 0.7456, 0.25, 0.2568], ["Ga", 0.5044, 0.5, 0.2568], ["Ga", 0.7456, 0.75, 0.2568], ["P", 0.125, 0.375, 0.214], ["As", 0.375, 0.125, 0.214], ["P", 0.125, 0.875, 0.214], ["As", 0.375, 0.625, 0.214], ["P", 0.625, 0.375, 0.214], ["As", 0.875, 0.125, 0.214], ["P", 0.625, 0.875, 0.214], ["As", 0.875, 0.625, 0.214], ["Ga", 0.0044, 0.25, 0.1712], ["Ga", 0.2456, 0.0, 0.1712], ["Ga", 0.0044, 0.75, 0.1712], ["Ga", 0.2456, 0.5, 0.1712], ["Ga", 0.5044, 0.25, 0.1712], ["Ga", 0.7456, 0.0, 0.1712], ["Ga", 0.5044, 0.75, 0.1712], ["Ga", 0.7456, 0.5, 0.1712], ["P", 0.125, 0.125, 0.1284], ["As", 0.375, 0.375, 0.1284], ["P", 0.125, 0.625, 0.1284], ["As", 0.375, 0.875, 0.1284], ["P", 0.625, 0.125, 0.1284], ["As", 0.875, 0.375, 0.1284], ["P", 0.625, 0.625, 0.1284], ["As", 0.875, 0.875, 0.1284], ["Ga", 0.9996, 0.0044, 0.0868], ["Ga", 0.2561, 0.243, 0.0847], ["Ga", 0.0046, 0.4971, 0.0842], ["Ga", 0.2471, 0.7504, 0.085], ["Ga", 0.498, 0.0069, 0.0836], ["Ga", 0.7392, 0.2604, 0.0861], ["Ga", 0.4951, 0.5073, 0.0833], ["Ga", 0.7402, 0.7508, 0.0843], ["P", 0.1385, 0.3724, 0.0433], ["As", 0.3903, 0.1395, 0.0372], ["P", 0.1179, 0.8739, 0.0457], ["As", 0.3818, 0.6452, 0.0363], ["P", 0.6187, 0.3829, 0.0411], ["As", 0.8785, 0.1433, 0.0463], ["P", 0.6199, 0.8807, 0.0402], ["As", 0.8617, 0.6163, 0.0428], ["Ga", 0.0236, 0.2447, 0.9999], ["Ga", 0.2405, 0.0091, 0.0088], ["Ga", 0.0037, 0.7386, 0.0058], ["Ga", 0.2377, 0.5185, 0.0021], ["Ga", 0.5867, 0.2535, 0.983], ["Ga", 0.7553, 0.0079, 0.0064], ["Ga", 0.5133, 0.7723, 0.9854], ["Ga", 0.7156, 0.5205, 0.9916], ["O", 0.3049, 0.0679, 0.912], ["O", 0.7521, 0.2001, 0.8928], ["O", 0.4118, 0.8113, 0.7419], ["O", 0.9182, 0.4152, 0.8934], ["O", 0.7972, 0.4559, 0.7397], ["O", 0.8153, 0.7365, 0.6344], ["O", 0.257, 0.9188, 0.8552], ["Ta", 0.6846, 0.5991, 0.5065], ["Ta", 0.6909, 0.0399, 0.9069], ["O", 0.5509, 0.7366, 0.5107], ["Ta", 0.8381, 0.3103, 0.9255], ["O", 0.8045, 0.5587, 0.9379], ["Sc", 0.972, 0.7144, 0.6641], ["O", 0.0797, 0.833, 0.7054], ["O", 0.814, 0.3734, 0.5724], ["O", 0.2187, 0.2482, 0.5672], ["Ta", 0.9186, 0.3507, 0.6165], ["O", 0.7474, 0.2408, 0.4843], ["O", 0.7104, 0.8874, 0.9405], ["O", 0.3356, 0.4414, 0.7014], ["Ta", 0.4352, 0.2073, 0.7858], ["Ta", 0.273, 0.8185, 0.6228], ["Ta", 0.256, 0.4937, 0.4869], ["Ta", 0.9745, 0.4341, 0.7184], ["O", 0.1239, 0.7532, 0.63], ["O", 0.8623, 0.7122, 0.7164], ["O", 0.6777, 0.1117, 0.9686], ["O", 0.0083, 0.9048, 0.4734], ["O", 0.2159, 0.5314, 0.8336], ["O", 0.5588, 0.3282, 0.7595], ["O", 0.3357, 0.6866, 0.6705], ["O", 0.9789, 0.5414, 0.7688], ["O", 0.6395, 0.6779, 0.889], ["O", 0.235, 0.319, 0.4774], ["Ta", 0.2494, 0.777, 0.7202], ["O", 0.7357, 0.1966, 0.7248], ["Sc", 0.3829, 0.7834, 0.515], ["O", 0.1173, 0.8993, 0.9269], ["Ta", 0.5307, 0.698, 0.769], ["O", 0.6253, 0.8639, 0.7397], ["O", 0.758, 0.7813, 0.4806], ["O", 0.8826, 0.38, 0.4471], ["O", 0.905, 0.9454, 0.9827], ["O", 0.8918, 0.0063, 0.8974], ["O", 0.6343, 0.8723, 0.5727], ["Ta", 0.0163, 0.9954, 0.7115], ["Ta", 0.1841, 0.9816, 0.8083], ["O", 0.4691, 0.2253, 0.8426], ["Ta", 0.2265, 0.3962, 0.5963], ["O", 0.896, 0.782, 0.8001], ["O", 0.4934, 0.7654, 0.825], ["O", 0.7061, 0.3642, 0.959], ["O", 0.8485, 0.3786, 0.6688], ["Ta", 0.6728, 0.3515, 0.7197], ["O", 0.984, 0.312, 0.52], ["Sc", 0.1218, 0.2102, 0.5132], ["O", 0.0647, 0.4409, 0.6079], ["O", 0.4362, 0.5395, 0.8769], ["O", 0.2844, 0.3295, 0.8879], ["O", 0.3017, 0.1017, 0.8014], ["O", 0.5626, 0.6104, 0.6281], ["O", 0.9451, 0.1856, 0.9463], ["O", 0.9777, 0.8123, 0.5581], ["O", 0.5635, 0.0945, 0.7748], ["Ta", 0.8682, 0.9126, 0.8392], ["O", 0.244, 0.4825, 0.5445], ["Ta", 0.9994, 0.0128, 0.9432], ["O", 0.8555, 0.776, 0.8779], ["O", 0.0724, 0.063, 0.5479], ["O", 0.2763, 0.6759, 0.4828], ["Ta", 0.2868, 0.8859, 0.9158], ["O", 0.4716, 0.2672, 0.9426], ["Ta", 0.9671, 0.9409, 0.5277], ["O", 0.6451, 0.4433, 0.5142], ["O", 0.3293, 0.9055, 0.6779], ["Ta", 0.4562, 0.5409, 0.6682], ["Ta", 0.8509, 0.6511, 0.7672], ["Ta", 0.4754, 0.7033, 0.8782], ["O", 0.9374, 0.7208, 0.9517], ["O", 0.1454, 0.4068, 0.7476], ["O", 0.2111, 0.8573, 0.7718], ["O", 0.2295, 0.2759, 0.6446], ["O", 0.8002, 0.001, 0.7903], ["O", 0.2416, 0.9721, 0.605], ["Ta", 0.2661, 0.4995, 0.7819], ["Ta", 0.6671, 0.8884, 0.5156], ["O", 0.0263, 0.978, 0.8334], ["O", 0.1177, 0.1009, 0.9809], ["O", 0.5327, 0.0706, 0.8993], ["O", 0.0223, 0.5498, 0.6828], ["O", 0.1195, 0.1278, 0.4539], ["O", 0.332, 0.1984, 0.7292], ["Ta", 0.5032, 0.8998, 0.6949], ["O", 0.2987, 0.7184, 0.8945], ["O", 0.57, 0.0469, 0.6953], ["O", 0.6425, 0.6679, 0.9733], ["O", 0.0837, 0.0576, 0.7582], ["O", 0.0858, 0.0601, 0.6666], ["O", 0.6359, 0.6062, 0.4457], ["O", 0.5319, 0.624, 0.714], ["O", 0.5622, 0.9837, 0.486], ["O", 0.47, 0.8149, 0.9273], ["Ta", 0.7012, 0.0313, 0.7447], ["O", 0.8448, 0.5442, 0.5], ["O", 0.7116, 0.6502, 0.5618], ["O", 0.3398, 0.3541, 0.7907], ["O", 0.957, 0.3963, 0.9713], ["O", 0.3118, 0.8992, 0.9735], ["O", 0.1149, 0.5275, 0.4583], ["O", 0.8021, 0.9896, 0.5252], ["Ta", 0.6675, 0.7359, 0.6098], ["O", 0.6842, 0.6395, 0.7836], ["Ta", 0.8266, 0.3697, 0.5103], ["Ta", 0.9836, 0.5435, 0.9411], ["Ta", 0.4024, 0.1973, 0.897], ["O", 0.3464, 0.764, 0.5748], ["O", 0.3628, 0.8768, 0.458], ["O", 0.0504, 0.2914, 0.6978], ["Ta", 0.7656, 0.7305, 0.9246], ["O", 0.0948, 0.5991, 0.9857], ["O", 0.2185, 0.6316, 0.7422], ["O", 0.4125, 0.4762, 0.4668], ["O", 0.5714, 0.4066, 0.6769], ["O", 0.421, 0.5789, 0.7828], ["O", 0.8482, 0.9919, 0.7089], ["O", 0.2989, 0.4944, 0.9502], ["O", 0.1067, 0.5478, 0.903], ["Sc", 0.1403, 0.1191, 0.6099], ["Ta", 0.2328, 0.3069, 0.7038], ["O", 0.7053, 0.9522, 0.8577], ["Ta", 0.2726, 0.4977, 0.8936], ["O", 0.568, 0.8357, 0.6484], ["O", 0.9697, 0.1992, 0.6116], ["O", 0.3554, 0.4741, 0.6214]]}, "definitions": "The barrier for holes is the channel's valence edge less the insulator's, and that for electrons is the insulator's conduction edge less the channel's. By our own rule, the glass's valence edge passes over one filled level for every 20 anions, which in oxides usually puts it 0.2 to 0.7 eV under the highest, and with nitrogen can put it further. Its conduction edge passes over up to as many empty levels that are spread over fewer than ten atoms.", "run_times": ["r²SCAN and HSE06 on the channel's crystal in our DFT code (8 atoms): 49 s on 16 vCPUs (AMD EPYC).", "melt, quench and vibrations of the glass with PET-MAD, 6 runs (102 atoms): 1,667 to 2,326 s each on 4 vCPUs (AMD EPYC).", "r²SCAN relaxation of the glass in our DFT code, 6 runs (102 atoms): 134 to 610 s each on 16 vCPUs (AMD EPYC, Intel Xeon).", "levels of the glass in our DFT code, once with HSE06 and twice with dielectric-dependent PBE0, 6 runs (102 atoms): 219 to 523 s each on 16 vCPUs (AMD EPYC, Intel Xeon).", "melt and quench of the insulator on the channel with PET-MAD, 10 runs (222 atoms): 832 to 2,370 s each on 16 vCPUs (AMD EPYC).", "r²SCAN relaxation of the stack in our DFT code, 10 runs (222 atoms): 191 to 592 s each on 16 vCPUs (AMD EPYC, Intel Xeon)."]}